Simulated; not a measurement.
{"formula": "CsK2TlBr6", "space_group": "R3", "property": "orbital make-up of the electronic states", "method": {"name": "r²SCAN+rVV10, with Löwdin's projections of the states", "program": "our DFT code", "known_error": "In our tests on 61 crystals, our DFT code and VASP agreed within 0.05 eV on a centre and 1 point on a share nine times in ten, but another choice of orbitals often changes a share by 10 to 60% of itself, and typically moves a centre by 0.1 eV, or by 0.3 for an early metal's d and 0.7 for a metal's p."}, "notes": ["Our DFT code projects the states on free atoms' orbitals, made orthogonal by Löwdin's method, and our own script averages over energy, so counts and shares are approximate.", "A shell's centre is the mean energy of the middle 80% of its filled states, over all its element's atoms, and its marks are the means around their 10% and 90% points. Its count includes its share of the bonds, so a formally empty shell has one too.", "Energies are from the valence-band top, and states are counted down to −17 eV. A shell may have gaps between its marks, so its centre is a mean and needn't be a level. Weight in a distant band can pull a mark far out, and the centre too.", "The shares of the highest filled and the lowest empty state are means over any states that are degenerate with them. Those within 0.3 eV can differ, since a flatter band nearby can outweigh that state.", "The rest of the states lies in shells that aren't named, such as most elements' outer s, or in no orbital, as between the atoms. Most metals' empty p shells aren't projected on, so their neighbours' counts and shares take in part of that weight.", "The empty d shell of Cs isn't projected on, so the other atoms' shares take in part of that weight.", "These states are calculated without spin–orbit coupling, which would split Br 4p, Cs 5p and Tl 6p.", "The remaining notes are on the crystal's structure and ground state.", "The gap of a halide in r²SCAN+rVV10 is typically 25 to 35% too narrow, by our tests."], "structure": {"cell": {"a": 8.107, "c": 20.812}, "sites": [["Cs", "3a", 0, 0, 0], ["K", "3a", 0, 0, 0.2009], ["K", "3a", 0, 0, 0.7248], ["Tl", "3a", 0, 0, 0.522], ["Br", "9b", 0.0597, 0.3733, 0.1144], ["Br", "9b", 0.0831, 0.7012, 0.2716]], "relaxed_in": "r²SCAN+rVV10", "starting_structure": "a calculated one from the Alexandria database"}, "values": {"filled_shells": {"Cs 5p": {"electrons_per_atom": 6.0, "centre_eV": -6.43, "lower_mark_eV": -6.5, "upper_mark_eV": -6.3}, "K 3p": {"electrons_per_atom": 6.0, "centre_eV": -11.62, "lower_mark_eV": -11.7, "upper_mark_eV": -11.5}, "Tl 6s": {"electrons_per_atom": 1.1, "centre_eV": -5.02, "lower_mark_eV": -9.9, "upper_mark_eV": -4.8}, "Tl 6p": {"electrons_per_atom": 1.4, "centre_eV": null, "lower_mark_eV": null, "upper_mark_eV": -1.8}, "Br 4p": {"electrons_per_atom": 5.5, "centre_eV": -0.69, "lower_mark_eV": -2.1, "upper_mark_eV": -0.1}}, "shares_within_0.3_eV_of_the_valence_band_top_percent": {"Br 4p": 98, "the rest": 2}, "shares_within_0.3_eV_of_the_conduction_band_bottom_percent": {"Br 4p": 54, "Tl 6s": 39, "the rest": 7}, "shares_of_the_highest_filled_state_percent": {"Br 4p": 98, "the rest": 2}, "shares_of_the_lowest_empty_state_percent": {"Br 4p": 48, "Tl 6s": 36, "the rest": 16}}, "ground_state": {"method": "r²SCAN+rVV10", "program": "our DFT code", "energy_above_hull_meV_per_atom": 67, "magnetic_order": "none"}, "notes_on_the_results": {"notes": ["Part of Tl 6p lies far down, among the s bands, which pull its lower mark down to −13.2 eV, and can pull its centre too, which comes out at −5.39 eV, so neither is given as a value.", "The highest energy at which Cs 5p holds most of the states is −6.37 eV, and the next band begins 1.40 eV above that. The highest energy at which K 3p holds most of the states is −11.47 eV, and the next band begins 1.30 eV above that."]}, "run_times": {"this_property": ["Our DFT code, r²SCAN+rVV10 single point with density of states (10 atoms, 4×4×4 k-mesh, 9×9×9 k-mesh for the density of states): 22 s on 16 vCPUs (AMD EPYC)."]}}